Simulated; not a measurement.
{"formula": "GeTe", "space_group": "R3m", "property": "point defect", "of": {"defect": "Hf on Ge's site"}, "method": {"name": "r²SCAN+rVV10 supercell at one k-point, searched from several starting structures in PBEsol, corrected for its size, and set against HSE06's band edges, with the energies of the states that are stable or nearly so from a larger supercell of 100 atoms", "program": "VASP 6.6.1, with our DFT code for the band edges and the permittivity, and pydefect 0.10.1 for the correction", "known_error": "Twenty-nine levels of Ti to Cu, nearly all in tetrahedral semiconductors, were 0.2 eV from measured ones on average, but both in gaps of over 3.5 eV were 0.8 too high; formation energies were 0.5 eV off for Schottky and Frenkel pairs, nearly all in halides, and a like calculation of neutral oxygen vacancies was 0.8 eV off; those tests had no larger supercell and no 4d or 5d guest. This method failed a later check on impurities in Ge, which was that check's only host with a gap under 1 eV. It missed 7 of 21 measured levels, and we allowed at most a fifth. With each missed one put at a band edge, it was off by 24% of the gap on average, and a guess of mid-gap by 23%. That leaves out 9 more, which it hadn't settled or hadn't been run for."}, "notes": ["Charges from +2 to 0 were calculated, in a supercell of 50 atoms whose images lie 10.8 Å apart. There, at one mean-value k-point, away from Γ, VASP relaxed 13 defect structures with PBEsol, and then, with r²SCAN+rVV10, the best at each charge that the defect held. A relaxation stops, often at its first step in the second functional, once it is predicted to gain under 4 meV more in the first or 8 meV in the second, and that gain is counted. One that runs out of steps may have up to 50 meV left. The size correction (after Kumagai and Oba) uses a static permittivity of 39 to 104 by axis.", "Each charge's spin was chosen at a k-point that splits degenerate levels, and in PBEsol unless another came close there, so a higher one may be the true one. Only the nearest neighbours are listed, so longer bonds may be left out.", "Spin–orbit coupling is left out, though it is strong in the 5d shell of Hf, so any level or spin that involves that shell is less sure.", "The remaining notes are on the crystal's structure and ground state.", "A real form can lie above another if it is made at high pressure or temperature. DFT can also misrank two forms, as r²SCAN puts rutile above anatase, and hcp Co above bcc.", "Without spin–orbit coupling, a narrow gap in r²SCAN+rVV10 of a compound of Sb, Te, Hg or Tl can be too wide as well as too narrow."], "caution": "Some of these results are doubtful; see the notes after them.", "values": {"host_band_gap_eV": 0.73, "stable_charges": [2, 1, 0], "further_charges_may_be_stable": true, "transition_levels": [{"charges": "+2/+1", "above_valence_band_eV": 0.72, "below_conduction_band_eV": 0.0, "kind": "shallow donor"}, {"charges": "+1/0", "above_valence_band_eV": null, "below_conduction_band_eV": null}], "formation_energy_with_fermi_level_at_valence_band_top_eV": {"+2": 1.18, "+1": 1.9, "0": 2.63}, "formation_energy_with_fermi_level_in_mid_gap_eV": 1.9, "growth_for_these_energies": {"favours_the_defect": "most", "chemical_potentials_from_elements_at_0_K_eV": {"Hf": -2.85, "Ge": 0.0}, "in_equilibrium_with": ["elemental Ge", "solid HfGeTe₄ from the Materials Project"]}}, "structure": {"cell": {"a": 4.172, "c": 10.81}, "sites": [["Ge", "3a", 0, 0, 0], ["Te", "3a", 0, 0, 0.4677]], "relaxed_in": "r²SCAN+rVV10", "starting_structure": "a calculated one from the Materials Project"}, "ground_state": {"method": "r²SCAN+rVV10", "program": "our DFT code", "energy_above_hull_meV_per_atom": 24, "magnetic_order": "none"}, "notes_on_the_results": {"notes": ["Aligned by the mean electrostatic potential, HSE06's valence-band top lies 0.09 eV below r²SCAN+rVV10's, and its conduction-band bottom 0.12 eV above r²SCAN+rVV10's, whose gap is 0.52 eV with the supercell's settings. These values leave out spin–orbit coupling, which narrows the ground state's gap by 0.08 eV. Unless it is said below, a deep level stays put while those edges move, so its depth changes by that edge's shift.", "With r²SCAN+rVV10, VASP also relaxed the states that are stable or nearly so in a larger supercell, of 100 atoms whose images lie 14.0 Å apart, and corrected them likewise. That changed their energies by −0.26 eV at +2, −0.29 eV at +1 and −0.25 eV at 0. The results include those changes, while the structures and any other state's energy are the first cell's. Counting from the valence-band top, the first cell alone gave (+2/+1) shallow, under 0.01 eV from the conduction-band bottom by a hydrogen-like model; (+1/0) shallow, under 0.01 eV from the conduction-band bottom by a hydrogen-like model. Not all of that is settled. A still larger cell might move the formation energy by up to as much again, either way.", "The level (+2/+1) is shallow: no deeper state of its electron was found by a search that began in PBEsol, and a hydrogen-like model with a calculated band mass of 0.19 free-electron masses binds it by under 0.01 eV. The level (+1/0) is shallow: no deeper state of its electron was found by a search that began in PBEsol, and a hydrogen-like model with a calculated band mass of 0.19 free-electron masses binds it by under 0.01 eV. It isn't clear whether one of its orbitals shifts with a band edge from r²SCAN to HSE06, which leaves its donor level and its acceptor level unsettled.", "At a charge of +2, it has 6 Te at 2.91 to 2.95 Å, where Ge had 6 Te at 2.81 to 3.23 Å, and lies 0.4 Å off the site.", "Where Hf has a partly filled d or f shell, its levels are less sure, since r²SCAN misplaces such a shell. No run was made at a negative charge, since the search stops where PBEsol shows no level of the defect's own for more electrons, so such a state isn't ruled out.", "These numbers aren't settled, and are only for information. Counted from the valence-band top, the runs put the level (+1/0) at 0.72 eV.", "The functionals r²SCAN+rVV10, HSE06 and DD-RSH-CAM agree that this defect can turn positive (a donor level), and that it is stable at a charge of +2, +1 and 0. A level counts here however deep it is, and needn't dope the crystal. Further charges may be stable in each. Of the levels that can be compared, (+2/+1) differs most: r²SCAN+rVV10, HSE06 and DD-RSH-CAM make it shallow by the same hydrogen-like model, and differ by 1% of the gap. Levels that aren't settled in r²SCAN+rVV10 are left out of this comparison, and the functionals may differ more on those. These results aren't independent: each hybrid starts from r²SCAN+rVV10's structures and spins and tries no other charge, and r²SCAN+rVV10 takes HSE06's band edges.", "Across a series of dopants on Ge's site in this crystal, r²SCAN+rVV10 and HSE06 agree on the trend of the levels that both give as values. Among 13 dopants, 33 pairs of those levels have the same charges and lie at least 5% of the gap apart in some functional, and both put 33 of these pairs in the same order. That leaves out any level that one of them doesn't settle, on which they may agree less. On whether a dopant can turn positive, negative, both or neither anywhere in the gap, they agree for 17 of the 21 whose stable charges both give. DD-RSH-CAM has too few of those levels to be compared.", "The remaining notes are on the crystal's structure and ground state.", "The crystal lies 24 meV per atom above another structure of this formula, one from Alexandria in space group R-3m, whose strongest bonds, judged by their lengths, form layers."]}, "run_times": {"this_property": ["Our DFT code, r²SCAN single point, 2 runs (2 atoms): 4 s (9×9×9 k-mesh) and 7 s (196 k-points) on 4 vCPUs (Intel Xeon).", "Our DFT code, r²SCAN single point with band energies, 4 runs (2 atoms): from 4 s (432 k-points, bands at 45 k-points) to 12 s (432 k-points, bands at 249 k-points) on 4 vCPUs, summing to 24 s.", "Our DFT code, HSE06 single point with band energies (2 atoms, 7×7×7 k-mesh, bands at 8 k-points): 24 s on 16 vCPUs (AMD EPYC).", "Our DFT code, r²SCAN DFPT Γ-point phonons, permittivity and Born charges with their ground state (2 atoms, 9×9×9 k-mesh, 18×18×18 k-mesh for the density and further k-points of its own for the field's response): 2.0 min on 4 vCPUs (AMD EPYC).", "pydefect, finite-size charge corrections, 10 runs: 1 to 2 s each on 4 vCPUs (AMD EPYC), summing to 18 s.", "Its runs, timed or not, include those on the perfect crystal, and any on an element, but not those behind its hull of competing phases."]}}